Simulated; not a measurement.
{"formula": "LaMnAl4", "space_group": "Pmma", "property": "electric field gradients and quadrupole couplings", "method": {"name": "r²SCAN", "program": "dft", "known_error": "In our tests on 74 crystals, none a known magnet or with a U, 83 quadrupole couplings lay typically 10% from the measured ones, but small ones can be far off, and in four salts with nearly degenerate d orbitals Fe's Mössbauer splittings were mostly 1.6 to 3 times too large."}, "notes": ["The gradients are for atoms at rest. Vzz is the tensor's principal value of largest size. A coupling is the size of eQVzz/h, for the isotope's tabulated quadrupole moment Q (Stone, IAEA, INDC(NDS)-0833, 2021). A site's number counts its element's sites in the structure's order.", "The gradients are those of the magnetic state, whose order, uneven filling of the orbitals or slight distortion can give a site a gradient or an asymmetry that the structure's symmetry forbids. Where it makes a site's atoms differ, the largest is given. An NQR line leaves out the hyperfine field of that order, which would split it.", "The remaining notes are on the crystal's structure and ground state.", "r²SCAN can give a metal moments that are too large, or that the real one lacks, and can choose the wrong order."], "caution": "Some of these results are doubtful; see the notes after them.", "values": {"sites": {"La": {"Vzz_1e21_V_per_m2": -4.18, "asymmetry": 0.4, "isotope": "139La", "quadrupole_coupling_size_MHz": 20.8, "highest_NQR_line_MHz": 4.39}, "Mn": {"Vzz_1e21_V_per_m2": 2.85, "asymmetry": 0.18, "isotope": "55Mn", "quadrupole_coupling_size_MHz": 22.7, "highest_NQR_line_MHz": 6.77}, "Al1": {"Vzz_1e21_V_per_m2": -4.07, "asymmetry": 0.15, "Vzz_axis": "towards a neighbouring Mn", "isotope": "27Al", "quadrupole_coupling_size_MHz": 14.4, "highest_NQR_line_MHz": 4.31}, "Al2": {"Vzz_1e21_V_per_m2": 2.01, "asymmetry": 0.02, "Vzz_axis": "along a", "isotope": "27Al", "quadrupole_coupling_size_MHz": 7.13, "highest_NQR_line_MHz": 2.14}, "Al3": {"Vzz_1e21_V_per_m2": 1.74, "asymmetry": 0.97, "isotope": "27Al", "quadrupole_coupling_size_MHz": 6.17, "highest_NQR_line_MHz": 1.64}}}, "structure": {"cell": {"a": 7.817, "b": 4.123, "c": 7.034}, "sites": [["La", "2e", 0.25, 0, 0.3811], ["Mn", "2e", 0.25, 0, 0.8015], ["Al", "2a", 0, 0, 0], ["Al", "2f", 0.25, 0.5, 0.0401], ["Al", "4j", 0.0639, 0.5, 0.7041]], "relaxed_in": "r²SCAN", "starting_structure": "a calculated one from the Alexandria database"}, "ground_state": {"method": "r²SCAN", "program": "dft", "energy_above_hull_meV_per_atom": 63, "magnetic_order": "antiferromagnetic"}, "notes_on_the_results": {"notes": ["By Löwdin's projections, Al1's p orbital along the axis of Vzz holds 0.84 electrons, and the two across it 0.66 each on average; Al2's p orbital along the axis of Vzz holds 0.65 electrons, and the two across it 0.77 each on average; Al3's p orbital along the axis of Vzz holds 0.69 electrons, and the two across it 0.78 each on average. These counts move charge from anions to cations, so they compare only between sites with like neighbours, and to about 0.03 electron. In our tests an imbalance of under 0.2 electron followed the gradient poorly.", "At La and Mn, a coarser mesh of k-points may change the gradient by up to a quarter, or by 0.04 × 10²¹ V/m² where it is small.", "Where the asymmetry is near 1, Vzz's sign and axis say little."]}, "run_times": {"this_property": ["r²SCAN single point with electric field gradients, 2 runs (12 atoms, spin-polarised): 38 s (400 k-points) and 68 s (840 k-points) on 16 vCPUs (AMD EPYC).", "r²SCAN single point (12 atoms, 400 k-points, spin-polarised): 47 s on 16 vCPUs (AMD EPYC).", "Together these used 41 vCPU-minutes."]}}